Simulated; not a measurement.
{"film": "amorphous In–Ga–Zn oxide (In:Ga:Zn = 10:1:1)", "defect": "an oxygen vacancy", "method": "Plane-wave PAW DFT in VASP 6.6.1, with the potentials In_d, Ga_d_GW, Zn, O and H, at 450 eV, in a periodic amorphous cell of about 72 metal atoms, made self-consistent at the one k-point (¼, ¼, ¼). Each run begins with a rough one in PBEsol, which in a charged cell gives a BRMIX warning, as it starts from neutral atoms. Every run is a single point at a structure that r²SCAN relaxed in our DFT code, in a cell that a learned potential had quenched. A defect's structure is a minimum from a search about one site. It needn't be the lowest there, nor its charge the stable one. The cell has one defect for about 100 O, and a uniform background cancels any charge. Its O are matched to the perfect film's by the least movement, which also names any vacant site, and a distance from the defect is from the nearest of that site and its H. The O K edge is the absorption of X-rays by one O's 1s electron, in the dipole approximation, as the mean of three polarisations. The cell is made self-consistent, without spin, with a whole 1s electron or half of one taken from that O and from the cell, in the meta-GGA r²SCAN or LAK. With that density held, the empty levels are found at four special k-points. A line's energy is its level, plus the cost in total energy of the whole hole in the same functional, plus one constant for each method, which puts crystalline ZnO's highest peak at 537.6 eV, the median of seven published spectra, which span 1.1 eV. Lines are Gaussians, 1 eV wide at half height, and there are no vibrations or excitations of a second electron. Everything is for 528 to 548 eV. The edge is where the cross-section first reaches 0.25 Mb, the mean energy is weighted by it, and a peak is a maximum that stands out by 3% of the highest. An initial-state shift is the depth of r²SCAN's 1s level with no hole, less the mean in the perfect cell. For that, the levels of the half of the atoms that lie furthest from the defect are aligned with the perfect cell's. The O is the hydroxyl's, or at a vacancy the one within 4 Å whose level the vacancy changes most, up or down. It's compared with the O at the same site of the perfect film. A film's spectrum would be the mean over all its O. The initial-state shifts aren't corrected for the charged defect's periodic images or background. In, Ga and Zn count as bonded to O within 2.65, 2.35 and 2.5 Å, and to H within 2.45, 2.2 and 2.25, and H to O within 1.3.", "film's_making": "The film is modelled by 7 cubic, periodic and stoichiometric cells of 177 atoms, with no surface and no hydrogen of their own. A learned potential cooled each from a melt, at 30 K/ps from 1,900 to 700 K, at no pressure. Most compositions were cooled more slowly, but those like this one then tend to crystallise. 1 more of this film's cells was dropped for beginning to crystallise. r²SCAN relaxed the cells to zero pressure, though a cube keeps a shear stress of about 1 GPa, and aged them: it put a vacancy (neutral, and +2) or a proton at each O, or a hydride beside each metal atom, relaxed, undid that and relaxed again, and kept any form that was over 0.04 eV lower with no O–O or metal–metal bond. A wider search can still find lower ones. A sputtered or ALD film isn't made so, and its structure may differ.", "known_errors": "At three sites in r²SCAN with a whole hole, a 3×3×3 mesh in place of the four k-points changed the cross-section by 1% on average, and moved the edge and peaks by at most 0.1 eV, though a faint peak can come or go. No larger cell was tried, and no second code has repeated a spectrum.", "lab_check": "Six measured peaks of crystalline β-Ga₂O₃, In₂O₃ and Mg(OH)₂ were compared with our nearest ones. On the scale that we had fixed beforehand, from the highest peaks of ZnO and MgO, r²SCAN's with a whole hole were 1.0 eV off on average, or 30% of the peaks' spacing, which misses our bar of 15%. That matched different peaks of MgO, so after seeing the spectra we set the scale here on ZnO alone. On it the miss is 0.5 eV (15%) with a whole hole in either functional, which is no fresh test. Half a hole does as well on the oxides, but gives no separate first peak in the hydroxide. The heights weren't checked, and we found no measured spectrum of a film like these or of a defect.", "series": "O K edges: oxygen vacancies in amorphous In–Ga–Zn oxide (In:Ga:Zn = 10:1:1)", "cell": {"name": "cell 7, site 128", "atoms_with_no_defect": "In60 Ga6 Zn6 O105", "side_Å": 13.43, "film's_density_g/cm³": 6.57}, "charge": "+2", "metals_about_the_vacant_site_in_the_perfect_film": "In4", "atoms_within_4_Å_of_the_defect_or_described_below,_by_their_numbers_in_this_cell,_xyz_in_Å": "the vacant site: 0.00 0.00 0.00; In 7: -1.30 0.37 -1.64; In 6: 0.59 -2.08 0.13; O 119: -0.54 -1.64 -1.63; O 154: -2.37 0.21 0.15; In 17: -1.58 -0.35 1.94; O 167: -0.26 1.38 2.11; In 18: 0.62 2.41 0.56; O 79: 0.27 -1.35 2.18; O 142: -0.81 2.34 -0.95; O 118: 2.34 1.60 -0.20; O 171: 2.52 -1.45 0.01; Zn 66: 1.03 0.34 3.23; O 172: -0.01 0.38 -3.57; O 149: -0.81 -3.56 0.49; In 36: 3.61 0.09 0.81; O 100: 2.80 0.62 2.67", "O": "atom 119", "is": "the most changed O within 4 Å", "neighbours_(and_how_many_O_each_metal_has)": "In at 2.14 Å (5 O), In at 2.15 Å (5 O), In at 2.26 Å (6 O), In at 2.40 Å (5 O)", "from_the_defect_Å": 2.37, "in_the_perfect_film": "In at 2.15 Å (5 O), In at 2.17 Å (6 O), In at 2.20 Å (6 O), In at 2.24 Å (6 O)", "moved_from_there_Å": 0.92, "initial-state_shift_in_r²SCAN_eV": 0.41, "of_which_the_change_from_the_perfect_film_eV": 0.55, "absorption_in_the_perfect_film": {"cross-section_in_Mb_at_every_0.5_eV_from_528_eV": {"r²SCAN, whole hole": "0.00 0.00 0.00 0.00 0.01 0.05 0.12 0.25 0.48 0.79 1.05 1.07 0.80 0.55 0.45 0.51 0.55 0.49 0.51 0.66 0.79 0.78 0.74 0.76 0.74 0.67 0.58 0.54 0.52 0.46 0.40 0.36 0.32 0.28 0.29 0.29 0.29 0.30 0.27 0.25 0.26", "r²SCAN, half a hole": "0.00 0.00 0.00 0.02 0.04 0.10 0.18 0.32 0.53 0.79 1.11 1.17 0.92 0.63 0.55 0.60 0.57 0.54 0.62 0.77 0.85 0.84 0.88 0.96 0.96 0.84 0.73 0.72 0.67 0.57 0.50 0.44 0.37 0.35 0.35 0.35 0.35 0.32 0.29 0.28 0.30", "LAK, whole hole": "0.00 0.00 0.00 0.00 0.02 0.06 0.13 0.26 0.49 0.77 1.00 1.02 0.78 0.56 0.45 0.50 0.52 0.48 0.51 0.63 0.73 0.73 0.70 0.71 0.70 0.65 0.57 0.54 0.53 0.47 0.41 0.36 0.31 0.28 0.29 0.28 0.28 0.29 0.26 0.24 0.26"}, "peaks_in_eV_(and_Mb)": {"r²SCAN, whole hole": "533.3 (1.11), 535.9 (0.55), 538.2 (0.80)", "r²SCAN, half a hole": "533.3 (1.20), 535.6 (0.60), 539.8 (0.98)", "LAK, whole hole": "533.3 (1.05), 535.8 (0.53), 538.2 (0.74)"}, "edge_eV": {"r²SCAN, whole hole": 531.5, "r²SCAN, half a hole": 531.29, "LAK, whole hole": 531.47}, "mean_energy_eV": {"r²SCAN, whole hole": 538.3, "r²SCAN, half a hole": 538.42, "LAK, whole hole": 538.31}}, "absorption_with_the_defect": {"cross-section_in_Mb_at_every_0.5_eV_from_528_eV": {"r²SCAN, whole hole": "0.00 0.00 0.00 0.00 0.02 0.09 0.24 0.49 0.72 0.92 1.01 0.94 0.80 0.62 0.45 0.40 0.46 0.56 0.59 0.62 0.69 0.74 0.74 0.68 0.64 0.57 0.48 0.40 0.34 0.31 0.31 0.37 0.38 0.33 0.29 0.30 0.35 0.36 0.36 0.39 0.38", "r²SCAN, half a hole": "0.00 0.00 0.00 0.01 0.04 0.14 0.32 0.52 0.76 0.97 1.04 1.13 1.06 0.73 0.51 0.49 0.55 0.60 0.66 0.76 0.85 0.89 0.88 0.87 0.82 0.71 0.59 0.49 0.41 0.38 0.42 0.45 0.41 0.34 0.33 0.39 0.41 0.41 0.43 0.44 0.41", "LAK, whole hole": "0.00 0.00 0.00 0.01 0.04 0.12 0.28 0.51 0.71 0.88 0.95 0.89 0.78 0.61 0.45 0.39 0.46 0.55 0.58 0.59 0.64 0.70 0.70 0.64 0.61 0.56 0.48 0.40 0.35 0.31 0.31 0.36 0.36 0.31 0.29 0.30 0.34 0.35 0.36 0.38 0.37"}, "peaks_in_eV_(and_Mb)": {"r²SCAN, whole hole": "533.0 (1.01), 538.7 (0.75), 543.8 (0.38)", "r²SCAN, half a hole": "533.6 (1.14), 538.6 (0.89), 543.4 (0.45)", "LAK, whole hole": "533.0 (0.95), 538.8 (0.71), 543.7 (0.37)"}, "edge_eV": {"r²SCAN, whole hole": 531.03, "r²SCAN, half a hole": 530.82, "LAK, whole hole": 530.93}, "mean_energy_eV": {"r²SCAN, whole hole": 538.15, "r²SCAN, half a hole": 538.21, "LAK, whole hole": 538.12}}, "change_from_the_perfect_film_eV": {"edge": {"r²SCAN, whole hole": -0.47, "r²SCAN, half a hole": -0.48, "LAK, whole hole": -0.54}, "mean energy": {"r²SCAN, whole hole": -0.14, "r²SCAN, half a hole": -0.2, "LAK, whole hole": -0.18}}, "run_times": ["r²SCAN ground state, with core levels and field gradients, in VASP, 2 runs (176 to 177 atoms): 556 to 959 s each on 16 vCPUs (AMD EPYC, Intel Xeon).", "r²SCAN single point with a core hole, and its absorption at that density, in VASP, 2 runs (176 to 177 atoms): 2,950 to 5,565 s each on 16 vCPUs (AMD EPYC).", "r²SCAN single point with half a core hole, and its absorption at that density, in VASP, 2 runs (176 to 177 atoms): 4,060 to 5,182 s each on 16 vCPUs (AMD EPYC).", "LAK single point with a core hole, and its absorption at that density, in VASP, 2 runs (176 to 177 atoms): 1,913 to 3,121 s each on 16 vCPUs (AMD EPYC).", "LAK ground state, with core levels and field gradients, in VASP, 2 runs (176 to 177 atoms): 640 to 719 s each on 16 vCPUs (AMD EPYC, Intel Xeon)."]}